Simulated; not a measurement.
{"material": "amorphous SiO₂/largely crystalline HfO₂ with an oxide layer of 75% Dy and 25% Rb", "family": "dipole layers between amorphous silica and largely crystalline hafnia", "design": {"dopant": "Rb", "codopant": "Dy", "share": 75}, "added_cations_1e14_per_cm2": {"Dy": 5.44, "Rb": 1.81}, "method": "Learned potentials made this structure. NEP89 quenched the two films, and PET-MAD relaxed them, and then, with every mass set to 25 u, melted the middle of the stack at 5000 K, held it at 3200 K for 4.5 ps, cooled it to 1400 K in 9 ps and then to 100 K, and relaxed it. r²SCAN in our DFT code at 500 eV (PAW, Γ point, dipole correction) then relaxed it for up to 12 steps, towards 0.12 eV/Å. Atoms tagged 0 stayed where the potentials put them, and those tagged 2 moved as one body. The undoped stacks' and crystalline oxides' values were calculated beforehand in our DFT code, with the same PAW files. A threshold shift is the vacuum step of a blank, which is the same stack with a layer of HfO₂, less this stack's. The learned potential is poor for open 4f shells, so it melted Y in place of Dy, and only the DFT relaxation tells the two apart. There Dy is trivalent, with its 4f electrons held in the core, so their levels are left out of the gap.", "check_against_measurements": "This method missed its check: for six elements, differences between mean shifts were 0.32 V off, where 0.25 was allowed and predicting no change gives 0.44. That supports a large change's direction, and not its size. The other quantities are unchecked. Measured with Dy alone, in other stacks: about −0.25 V from a 1 nm cap, of which an unknown share reached the interface (Van Elshocht et al., Journal of Vacuum Science and Technology B 27, 209, 2009). No measured shift was compared for Rb.", "limits": "There is no silicon channel, gate metal or fixed charge, and the layer was put at the interface by hand. The potentials have no explicit long-range electrostatics. PET-MAD's energies favour large dipoles more than r²SCAN's do, so it probably exaggerates differences between layers. The slab's free faces can set its gap. The melt's height is fixed by an assumed volume for each oxide, which the added thickness mostly repeats.", "note": "This is one small glass. Its step scatters from glass to glass by 0.6 to 1.2 V, depending on the layer, so only the mean of many is a prediction. A state's shares are as our DFT code divides it among the atoms, and another division would give other shares.", "caution": "Some of these results are doubtful; see the notes after them.", "zero_of_the_shifts": "The blank only adds HfO₂ to HfO₂, which should shift nothing, yet its vacuum step lies 0.26 ± 0.05 V from that of the stack with no layer, for an unknown cause. So the zero of these shifts is unsure by about that much, and those from the blank were mostly more negative than the measured ones.", "threshold_shift_of_all_cells_V": {"mean": -0.789, "standard_error": 0.092, "cells": 127, "mean_from_the_stack_with_no_layer": -0.521}, "r2SCAN": {"vacuum_step_hafnia_less_silica_eV": -0.517, "slab_gap_eV": 4.256, "highest_filled_state_shares": {"Si": 0.02, "O": 0.93, "Hf": 0.0, "Rb": 0.01, "Dy": 0.04}, "lowest_empty_state_shares": {"Si": 0.06, "O": 0.62, "Hf": 0.09, "Rb": 0.05, "Dy": 0.17}, "threshold_shift_V": -1.504, "largest_force_left_eV_per_angstrom": 0.199, "dopants": {"Dy": {"effective_coordination_number": 5.06, "oxygen_bond_angstrom": 2.222, "share_of_its_oxygens_on_Si": 0.39, "share_of_its_oxygens_on_Hf": 0.52}, "Rb": {"effective_coordination_number": 5.07, "oxygen_bond_angstrom": 2.993, "share_of_its_oxygens_on_Si": 0.7, "share_of_its_oxygens_on_Hf": 0.2}}, "Si_O_Si_bridges": 44, "oxygens_on_one_Si": 8, "O_O_bonds": 0}, "structure_from_the_learned_potentials": {"cell_angstrom": [10.5, 10.5, 29.0], "elements": "Si O O Si O O Si O O O O O O O O O O O Si Si O Si O O O O Si Si O O Si O O Si Si O Si O Si Si O O O O Si Si O O O O O O O Si Si O O O Si Si Si O O Si O O O Si O O O Si O Hf Hf O Hf O O O Hf O O Hf O O O O O O Hf Hf Hf O O O O Hf O Hf Hf O O Hf Hf O O Hf O Hf Hf O Hf O Hf O Hf O O O O O Hf O O Hf O O O Hf O O O O O O O O O O O Hf O Hf O O Rb O Dy Dy Dy O Dy O O O O Dy O O Rb Dy", "tags": "110110010111001001101111011001000100010100000111100100100011011010001010111222122112212221121211222211121221122221121111221122121121211221221112111111111111111111", "positions_angstrom": [[5.461, 9.989, 10.868], [3.232, 6.333, 9.914], [6.627, 9.704, 5.319], [9.386, 1.347, 10.859], [5.359, 9.103, 12.191], [6.718, 4.893, 7.513], [4.509, 2.993, 8.226], [5.876, 2.957, 9.107], [7.6, 8.615, 7.611], [10.461, 0.686, 11.906], [6.259, 3.314, 12.26], [6.812, 9.738, 9.984], [5.556, 5.339, 5.176], [1.045, 4.351, 5.836], [4.216, 9.851, 9.812], [8.348, 3.036, 8.176], [1.243, 9.675, 5.45], [7.663, 4.75, 10.029], [2.489, 6.776, 13.919], [0.204, 8.68, 6.226], [7.888, 6.699, 12.014], [6.553, 1.736, 12.415], [2.521, 0.034, 12.256], [1.101, 9.568, 10.224], [4.457, 6.346, 7.295], [8.003, 1.469, 11.674], [2.726, 5.332, 11.14], [7.862, 9.688, 6.396], [9.864, 2.401, 6.139], [1.503, 4.39, 10.545], [4.021, 10.445, 8.336], [7.293, 3.114, 5.728], [2.915, 6.08, 5.203], [0.965, 3.027, 9.818], [3.371, 5.82, 8.358], [4.822, 3.277, 6.646], [7.117, 3.914, 8.757], [9.124, 8.427, 9.756], [1.555, 5.878, 6.092], [5.258, 4.558, 12.444], [3.652, 4.265, 8.776], [3.831, 10.454, 5.215], [1.917, 5.953, 7.673], [3.85, 1.557, 8.425], [6.113, 4.17, 6.174], [1.426, 0.357, 11.192], [3.75, 4.278, 11.886], [0.991, 7.041, 14.548], [5.444, 1.003, 11.473], [1.891, 1.73, 6.068], [5.171, 9.845, 7.354], [1.769, 1.689, 10.284], [8.015, 0.734, 6.884], [0.844, 2.901, 6.573], [7.114, 6.104, 10.758], [9.223, 9.119, 5.718], [2.683, 10.059, 7.5], [0.941, 3.118, 8.186], [10.29, 9.461, 9.288], [7.579, 8.524, 9.225], [2.395, 0.167, 6.013], [2.188, 6.284, 12.335], [5.635, 5.765, 11.375], [8.362, 2.306, 6.705], [9.519, 0.43, 9.487], [4.749, 7.971, 5.296], [0.517, 7.113, 5.835], [4.431, 6.442, 5.681], [6.819, 7.158, 9.57], [0.293, 8.938, 7.833], [9.959, 2.831, 10.46], [5.069, 9.499, 5.755], [2.692, 9.045, 18.147], [6.577, 1.989, 19.65], [9.251, 0.208, 18.28], [3.752, 9.074, 22.005], [4.87, 7.325, 22.294], [6.235, 0.322, 23.766], [2.391, 7.274, 19.984], [3.751, 5.579, 22.005], [4.868, 0.324, 22.291], [7.653, 7.332, 20.015], [5.587, 5.227, 13.864], [7.533, 9.068, 23.394], [3.752, 2.076, 22.003], [5.114, 7.293, 20.178], [9.003, 5.571, 22.006], [6.279, 2.068, 21.808], [8.678, 0.318, 23.816], [7.875, 5.774, 18.027], [9.104, 7.347, 18.598], [2.285, 9.072, 23.398], [1.251, 5.489, 19.669], [3.428, 3.826, 23.818], [10.467, 8.886, 18.209], [7.673, 3.788, 19.602], [8.677, 3.817, 23.815], [4.867, 3.827, 22.291], [8.682, 7.32, 23.822], [7.53, 2.068, 23.392], [3.866, 0.22, 18.561], [5.159, 9.058, 18.229], [10.397, 0.309, 20.026], [2.282, 2.074, 23.393], [3.848, 7.362, 18.584], [0.986, 3.825, 23.767], [9.004, 9.068, 22.005], [1.295, 9.054, 19.701], [2.573, 1.823, 17.912], [10.122, 7.32, 22.297], [10.118, 3.82, 22.292], [1.033, 9.063, 21.814], [7.533, 5.569, 23.394], [7.679, 0.305, 19.903], [6.577, 9.096, 19.686], [3.434, 7.327, 23.824], [1.27, 2.144, 19.709], [7.933, 1.854, 17.943], [10.064, 0.446, 16.418], [5.125, 0.308, 20.182], [6.281, 9.066, 21.81], [6.24, 7.32, 23.768], [1.226, 1.591, 16.317], [10.384, 3.874, 20.151], [6.236, 3.823, 23.766], [2.282, 5.575, 23.397], [10.488, 2.275, 18.149], [1.029, 2.068, 21.81], [6.994, 7.366, 15.116], [9.009, 3.813, 18.08], [6.28, 5.57, 21.809], [10.367, 7.242, 20.174], [1.03, 5.568, 21.812], [10.406, 5.573, 18.026], [2.401, 3.808, 19.725], [3.428, 0.326, 23.816], [9.002, 2.067, 22.002], [2.421, 0.336, 19.974], [0.991, 7.319, 23.773], [0.987, 0.324, 23.767], [2.628, 0.615, 15.314], [6.514, 5.573, 19.67], [5.207, 3.826, 20.03], [10.118, 0.319, 22.292], [8.1, 3.864, 16.254], [6.419, 1.274, 13.966], [9.579, 9.076, 14.338], [5.251, 5.854, 18.057], [4.023, 3.799, 18.095], [6.645, 2.185, 16.105], [6.041, 7.315, 13.295], [5.298, 1.696, 18.051], [1.318, 5.452, 16.104], [5.27, 3.702, 16.313], [3.59, 7.987, 13.917], [3.036, 5.6, 14.882], [7.99, 9.037, 18.108], [6.506, 5.526, 16.096], [0.92, 3.394, 15.686], [2.616, 5.741, 17.937], [9.96, 4.964, 12.665], [3.798, 10.146, 13.784]]}, "structure_after_r2SCAN": {"cell_angstrom": [10.5, 10.5, 29.0], "elements": "Si O O Si O O Si O O O O O O O O O O O Si Si O Si O O O O Si Si O O Si O O Si Si O Si O Si Si O O O O Si Si O O O O O O O Si Si O O O Si Si Si O O Si O O O Si O O O Si O Hf Hf O Hf O O O Hf O O Hf O O O O O O Hf Hf Hf O O O O Hf O Hf Hf O O Hf Hf O O Hf O Hf Hf O Hf O Hf O Hf O O O O O Hf O O Hf O O O Hf O O O O O O O O O O O Hf O Hf O O Rb O Dy Dy Dy O Dy O O O O Dy O O Rb Dy", "tags": "110110010111001001101111011001000100010100000111100100100011011010001010111222122112212221121211222211121221122221121111221122121121211221221112111111111111111111", "positions_angstrom": [[5.429, 9.934, 10.766], [3.21, 6.351, 9.888], [6.627, 9.704, 5.319], [9.34, 1.321, 10.816], [5.352, 9.128, 12.134], [6.718, 4.893, 7.513], [4.509, 2.993, 8.226], [5.872, 2.971, 9.11], [7.6, 8.615, 7.611], [10.392, 0.683, 11.894], [6.184, 3.234, 12.19], [6.806, 9.675, 9.946], [5.556, 5.339, 5.176], [1.045, 4.351, 5.836], [4.16, 9.733, 9.762], [8.348, 3.036, 8.176], [1.243, 9.675, 5.45], [7.72, 4.72, 10.019], [2.467, 6.752, 13.841], [0.204, 8.68, 6.226], [7.825, 6.675, 11.98], [6.426, 1.644, 12.213], [2.435, 0.132, 12.394], [1.108, 9.592, 10.259], [4.457, 6.346, 7.295], [7.935, 1.424, 11.594], [2.669, 5.322, 11.069], [7.862, 9.688, 6.396], [9.864, 2.401, 6.139], [1.424, 4.412, 10.491], [4.021, 10.445, 8.336], [7.293, 3.114, 5.728], [2.915, 6.08, 5.203], [0.925, 3.018, 9.81], [3.371, 5.82, 8.358], [4.822, 3.277, 6.646], [7.117, 3.914, 8.757], [9.149, 8.408, 9.764], [1.555, 5.878, 6.092], [5.184, 4.49, 12.275], [3.652, 4.265, 8.776], [3.831, 10.454, 5.215], [1.917, 5.953, 7.673], [3.85, 1.557, 8.425], [6.113, 4.17, 6.174], [1.39, 0.386, 11.247], [3.681, 4.214, 11.742], [0.932, 6.89, 14.405], [5.378, 1.007, 11.159], [1.891, 1.73, 6.068], [5.171, 9.845, 7.354], [1.744, 1.705, 10.322], [8.015, 0.734, 6.884], [0.844, 2.901, 6.573], [7.111, 6.064, 10.703], [9.223, 9.119, 5.718], [2.683, 10.059, 7.5], [0.941, 3.118, 8.186], [10.311, 9.452, 9.298], [7.612, 8.483, 9.21], [2.395, 0.167, 6.013], [2.19, 6.279, 12.26], [5.61, 5.663, 11.197], [8.362, 2.306, 6.705], [9.514, 0.407, 9.45], [4.749, 7.971, 5.296], [0.517, 7.113, 5.835], [4.431, 6.442, 5.681], [6.858, 7.108, 9.508], [0.293, 8.938, 7.833], [9.914, 2.805, 10.43], [5.069, 9.499, 5.755], [2.49, 8.703, 17.623], [6.387, 1.674, 19.185], [9.069, -0.107, 17.821], [3.546, 8.801, 21.498], [4.663, 7.052, 21.787], [6.028, 0.049, 23.26], [2.215, 7.009, 19.494], [3.544, 5.306, 21.499], [4.661, 0.051, 21.784], [7.45, 7.091, 19.519], [5.477, 5.194, 13.67], [7.327, 8.795, 22.888], [3.546, 1.803, 21.497], [4.914, 7.055, 19.674], [8.796, 5.298, 21.499], [6.072, 1.795, 21.301], [8.471, 0.045, 23.31], [7.746, 5.448, 17.646], [8.907, 7.089, 18.122], [2.078, 8.799, 22.892], [1.082, 5.241, 19.204], [3.222, 3.553, 23.311], [10.283, 8.612, 17.732], [7.46, 3.501, 19.187], [8.471, 3.544, 23.309], [4.66, 3.554, 21.785], [8.476, 7.047, 23.316], [7.323, 1.794, 22.886], [3.638, -0.05, 17.822], [4.967, 8.765, 17.648], [10.212, 0.089, 19.513], [2.075, 1.802, 22.887], [3.669, 7.082, 18.075], [0.779, 3.552, 23.261], [8.797, 8.795, 21.498], [1.139, 8.786, 19.192], [2.458, 1.778, 17.537], [9.915, 7.047, 21.79], [9.911, 3.546, 21.786], [0.826, 8.79, 21.308], [7.326, 5.296, 22.888], [7.494, 0.006, 19.425], [6.33, 8.841, 19.168], [3.227, 7.054, 23.318], [1.142, 1.918, 19.229], [7.868, 1.617, 17.545], [10.024, 0.21, 15.995], [4.911, 0.02, 19.623], [6.074, 8.793, 21.304], [6.034, 7.047, 23.261], [1.148, 1.371, 15.958], [10.152, 3.608, 19.624], [6.029, 3.55, 23.259], [2.075, 5.302, 22.891], [10.475, 2.165, 17.566], [0.822, 1.795, 21.303], [6.998, 7.206, 14.939], [8.866, 3.554, 17.733], [6.073, 5.297, 21.303], [10.173, 6.962, 19.678], [0.824, 5.296, 21.305], [10.261, 5.316, 17.527], [2.226, 3.589, 19.395], [3.221, 0.053, 23.31], [8.795, 1.794, 21.495], [2.229, 0.064, 19.315], [0.784, 7.046, 23.266], [0.78, 0.051, 23.26], [2.929, 0.224, 15.62], [6.342, 5.3, 19.224], [5.014, 3.554, 19.557], [9.911, 0.046, 21.786], [8.019, 3.618, 15.82], [6.132, 1.02, 13.686], [9.431, 8.736, 14.062], [5.113, 5.591, 17.602], [3.878, 3.548, 17.665], [6.554, 1.954, 15.74], [5.956, 7.268, 13.2], [5.199, 1.403, 17.525], [1.201, 5.113, 15.729], [5.178, 3.464, 15.893], [3.553, 7.978, 13.821], [3.06, 5.59, 14.781], [7.799, 8.784, 17.612], [6.432, 5.27, 15.771], [1.043, 3.053, 15.03], [2.457, 5.397, 17.527], [9.804, 4.763, 12.611], [3.894, 10.107, 13.759]]}, "notes_on_the_results": {"known_limit": "Where our DFT code holds a lanthanide's 4f shell in the core, it uses pslibrary's PAW files with an added f projector. That projector was set by agreement with VASP, so a repeat in VASP isn't wholly independent. "}, "run_times": ["melt and quench of 2 cells with the learned potential PET-MAD, 64 runs (162 atoms): 2,013 to 7,165 s each on 4 vCPUs (AMD EPYC, Intel Xeon).", "r²SCAN relaxation in our DFT code, 127 runs (162 atoms): 134 to 1,082 s each on 16 vCPUs (AMD EPYC, Intel Xeon).", "HSE06 single point in our DFT code, 4 runs (162 atoms): 441 to 840 s each on 16 vCPUs (AMD EPYC, Intel Xeon)."]}